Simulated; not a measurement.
{"formula": "Y4GaSn3", "space_group": "Pmm2", "property": "Mössbauer parameters", "of": {"nucleus": "119Sn"}, "method": {"name": "r²SCAN", "program": "dft", "known_error": "In our tests its isomer shifts missed 27 measured ones by 0.12 mm/s on average, and its splittings were typically a quarter off, and too large for tin(II)."}, "notes": ["The parameters are for atoms at rest. Velocities are for the γ ray of 23.87 keV. The splitting has the sign of eQVzz, for the excited level's tabulated quadrupole moment Q of −132 mb (Stone, IAEA, INDC(NDS)-0833, 2021). A site's number counts its element's sites in the structure's order.", "The isomer shift is against CaSnO₃ or SnO₂, from the density at the nucleus by a straight line that is fitted to the measured shifts of 27 sites. How well it ranks similar crystals hasn't been tested.", "Spin–orbit coupling is left out, which can move the gradients at and beside Sn. In our tests it moved some heavy elements' by next to nothing, and Bi's in Bi₂Se₃ by over half."], "structure": {"cell": {"a": 4.207, "b": 4.5, "c": 11.267}, "sites": [["Y", "1a", 0, 0, 0], ["Y", "1b", 0, 0.5, 0.5124], ["Y", "1c", 0.5, 0, 0.2821], ["Y", "1d", 0.5, 0.5, 0.7778], ["Ga", "1a", 0, 0, 0.7314], ["Sn", "1b", 0, 0.5, 0.2375], ["Sn", "1c", 0.5, 0, 0.5649], ["Sn", "1d", 0.5, 0.5, 0.0519]], "relaxed_in": "r²SCAN", "starting_structure": "a guess, made by putting other elements into a structure that a learned potential had relaxed, and scaling its cell"}, "values": {"sites": {"Sn1": {"isomer_shift_mm_per_s": 1.89, "quadrupole_splitting_mm_per_s": 1.16, "Vzz_1e21_V_per_m2": -13.8, "asymmetry": 0.34, "Vzz_axis": "along b"}, "Sn2": {"isomer_shift_mm_per_s": 1.78, "quadrupole_splitting_mm_per_s": 0.83, "Vzz_1e21_V_per_m2": -9.9, "asymmetry": 0.32, "Vzz_axis": "along b"}, "Sn3": {"isomer_shift_mm_per_s": 1.87, "quadrupole_splitting_mm_per_s": 1.12, "Vzz_1e21_V_per_m2": -13.5, "asymmetry": 0.18, "Vzz_axis": "along b"}}, "mean_isomer_shift_mm_per_s": 1.85}, "ground_state": {"method": "r²SCAN", "program": "dft", "energy_above_hull_meV_per_atom": 24, "magnetic_order": "none"}, "notes_on_the_results": {"notes": ["By Löwdin's projections, Sn1's valence shell holds 1.34 s and 3.07 p electrons, of which the p orbital along the axis of Vzz holds 1.16 electrons, and the two across it 0.96 each on average; Sn2's valence shell holds 1.28 s and 3.09 p electrons, of which the p orbital along the axis of Vzz holds 1.14 electrons, and the two across it 0.98 each on average; Sn3's valence shell holds 1.34 s and 3.07 p electrons, of which the p orbital along the axis of Vzz holds 1.16 electrons, and the two across it 0.96 each on average. These counts move charge from anions to cations, so they compare only between sites with like neighbours, and to about 0.03 electron. In our tests such counts followed large changes of a gradient, but not always those of about 10%. In a few test crystals an s electron was worth about +3.6 mm/s of shift, and a p electron −0.4."]}, "run_times": {"this_property": ["r²SCAN single point with electric field gradients, 2 runs (8 atoms): 17 s (880 k-points) and 27 s (1,820 k-points) on 16 vCPUs (AMD EPYC).", "r²SCAN single point (8 atoms, 432 k-points): 52 s on 4 vCPUs (AMD EPYC).", "Together these used 15 vCPU-minutes."]}}